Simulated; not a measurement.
{"formula": "RbCuS", "space_group": "Pnma", "property": "refractive index and optical absorption", "method": {"name": "r²SCAN+rVV10 by independent particles, moved to HSE06's gap, without excitons, local fields, phonons or spin–orbit coupling", "program": "dft", "known_error": "In our tests on 54 crystals with direct gaps over 1.2 eV, it missed the refractive index measured below the gap by 3% on average, while Abbe numbers were about a quarter too high, and absorption near the edge was often only half the measured."}, "notes": ["The onsets share the error of HSE06's gap. In our tests on 80 compounds of Cu or Ag, HSE06 missed the measured gap by 0.35 eV on average, and was usually too narrow.", "The remaining notes are on the crystal's structure and ground state.", "r²SCAN+rVV10 puts Cu's and Ag's filled d levels too high, so such a compound's gap is typically 0.6 to 1.1 eV too narrow, and can close."], "caution": "The crystal's structure or ground state is in some doubt; see the notes after the results.", "values": {"refractive_index_at_long_wavelengths": 1.91, "electronic_permittivity": 3.65, "refractive_index_at_589_nm": 2.02, "refractive_index_at_589_nm_by_polarisation": {"along a": 1.85, "along b": 2.28, "along c": 1.92}, "birefringence_at_long_wavelengths": 0.29, "birefringence_at_589_nm": 0.436, "abbe_number": 8.5, "onset_of_direct_absorption_at_1_per_μm_eV": 2.95, "onset_above_band_gap_eV": 0.0, "onset_of_direct_absorption_at_10_per_μm_eV": 3.17, "direct_absorption_at_589_nm_per_μm": 0, "efficiency_of_an_ideal_solar_cell_0.5_μm_thick_by_direct_absorption_percent": 5.2}, "structure": {"cell": {"a": 11.199, "b": 5.297, "c": 6.427}, "sites": [["Rb", "4c", 0.1579, 0.25, 0.4817], ["Cu", "4a", 0, 0, 0], ["S", "4c", 0.4178, 0.25, 0.718]], "relaxed_in": "r²SCAN+rVV10", "starting_structure": "a calculated one, made by putting other elements into a structure from the Materials Project or the Crystallography Open Database and relaxing it with the learned potential PET-OMat"}, "ground_state": {"method": "r²SCAN+rVV10", "program": "dft", "energy_above_hull_meV_per_atom": 29, "magnetic_order": "none"}, "notes_on_the_results": {"notes": ["Every transition is moved up by 1.06 eV, which makes the least direct gap 2.95 eV, as in HSE06. That is also its band gap.", "The transition across r²SCAN+rVV10's least direct gap, at Γ, is allowed: its Kane energy 2|p|²/m is 2.15 eV, as a mean over polarisations (0.00 along a, 6.4 along b and 0.00 along c).", "Some polarisation reaches 1 per μm at 2.95 eV, and at 3.63 eV all of them do, a spread of 0.68 eV. By axis, it is first reached at 3.56 eV along a, 2.95 eV along b and 3.63 eV along c.", "Up to 10 eV, the mean ε₂, smoothed by 0.1 eV, has 5 peaks, of which the lowest in energy and the most prominent are 2.8 at 3.5 eV, 4.2 at 5.7 eV, 3.0 at 8.3 eV and 3.1 at 9.4 eV.", "Sunlight (AM1.5G) offers 2.2 mA/cm² above the band gap of 2.95 eV, of which a film 500 nm thick on a mirror, with no reflection at its front, absorbs 2.2. With only the radiative loss of a perfect absorber with that gap, a film's efficiency would be 5.2%.", "The remaining notes are on the crystal's structure and ground state.", "The crystal lies 29 meV per atom above another structure of this formula, one from OQMD in space group Cmcm."]}, "run_times": {"this_property": ["HSE06 single point with band energies (12 atoms, 30 k-points, bands at 2 k-points): 49 s on 16 vCPUs (Intel Xeon).", "r²SCAN+rVV10 single point with independent-particle optics (12 atoms, 48 k-points, 24-point k-mesh for the optics, 135 bands, k·p interpolation between the k-points): 2.4 min on 4 vCPUs (Intel Xeon).", "r²SCAN+rVV10 single point with independent-particle optics (12 atoms, 48 k-points, 1 k-point for the optics, 24 empty bands): 68 s on 4 vCPUs (Intel Xeon).", "Together these used 27 vCPU-minutes."]}}